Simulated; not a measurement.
{"formula": "Ti2Co2Sn", "space_group": "Cmmm", "property": "orbital make-up of the electronic states", "method": {"name": "r²SCAN, with Löwdin's projections of the states", "program": "our DFT code", "known_error": "In our tests on 61 crystals, our DFT code and VASP agreed within 0.05 eV on a centre and 1 point on a share nine times in ten, but another choice of orbitals often changes a share by 10 to 60% of itself, and typically moves a centre by 0.1 eV, or by 0.3 for an early metal's d and 0.7 for a metal's p."}, "notes": ["Our DFT code projects the states on free atoms' orbitals, made orthogonal by Löwdin's method, and our own script averages over energy, so counts and shares are approximate.", "A shell's centre is the mean energy of the middle 80% of its filled states, over all its element's atoms, and its marks are the means around their 10% and 90% points. Its count includes its share of the bonds, so a formally empty shell has one too.", "Energies are from the Fermi level, and states are counted down to −12 eV, or −17 for Ti 3d, Sn 5s and Sn 5p. A shell may have gaps between its marks, so its centre is a mean and needn't be a level. Weight in a distant band can pull a mark far out, and the centre too.", "Densities of states are of both spins, and are converged to about 5%, except beside narrow peaks and in dips. Those at the Fermi level are averaged over about 0.1 eV, so beside a steep edge they take in its tail.", "The rest of the states lies in shells that aren't named, such as most elements' outer s, or in no orbital, as between the atoms. Most metals' empty p shells aren't projected on, so their neighbours' counts and shares take in part of that weight.", "These states are calculated without spin–orbit coupling, which would split Sn 5p.", "The remaining notes are on the crystal's structure and ground state.", "r²SCAN puts the magnetic metals Cr, Fe and Co too low in energy beside many of their compounds, so one that has been made can seem unstable, most of all where that element is among its competing phases.", "r²SCAN can give a metal moments that are too large, or that the real one lacks, and can choose the wrong order."], "structure": {"cell": {"a": 3.911, "b": 13.155, "c": 3.011}, "sites": [["Ti", "4i", 0, 0.1534, 0], ["Co", "4j", 0, 0.3091, 0.5], ["Sn", "2c", 0.5, 0, 0.5]], "relaxed_in": "r²SCAN", "starting_structure": "a calculated one from the Alexandria database"}, "values": {"filled_shells": {"Ti 3d": {"electrons_per_atom": 2.9, "centre_eV": -2.06, "lower_mark_eV": -4.1, "upper_mark_eV": -0.4}, "Co 3d": {"electrons_per_atom": 7.9, "centre_eV": -2.17, "lower_mark_eV": -3.6, "upper_mark_eV": -0.9}, "Sn 5s": {"electrons_per_atom": 1.5, "centre_eV": -7.9, "lower_mark_eV": -10.0, "upper_mark_eV": -3.2}, "Sn 5p": {"electrons_per_atom": 3.1, "centre_eV": -3.33, "lower_mark_eV": -6.7, "upper_mark_eV": -0.9}}, "states_at_the_fermi_level_per_eV_per_atom": 0.6, "mean_states_per_eV_per_atom_in_ranges_from_the_fermi_level": {"−1.5 to 0 eV": 1.13, "−0.3 to 0 eV": 0.49, "0 to 0.3 eV": 0.59, "0 to 1.5 eV": 0.88}, "shares_at_the_fermi_level_percent": {"Ti 3d": 46, "Co 3d": 28, "Sn 5p": 11, "Sn 5s": 2, "the rest": 14}, "states_at_the_fermi_level_per_eV_per_atom_of_its_element": {"Ti 3d": 0.69, "Co 3d": 0.41, "Sn 5s": 0.054, "Sn 5p": 0.32}}, "ground_state": {"method": "r²SCAN", "program": "our DFT code", "energy_above_hull_meV_per_atom": 128, "magnetic_order": "antiferromagnetic"}, "notes_on_the_results": {"notes": ["Within 1.5 eV of the Fermi level the density of states, per eV and atom and averaged over about 0.1 eV, is highest (1.83) at −1.35 eV. Within 1.5 eV of the Fermi level it is lowest (0.40) at +0.40 eV.", "The remaining notes are on the crystal's structure and ground state.", "Another structure of this formula, one from Alexandria in space group P4/mbm, lies 42 meV per atom below the crystal."]}, "run_times": {"this_property": ["Our DFT code, r²SCAN single point with density of states (10 atoms, 324 k-points, 1,870-point k-mesh for the density of states, spin-polarised): 28 s on 16 vCPUs (AMD EPYC)."]}}